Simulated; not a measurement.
{"property": "capture of carriers at a defect's level", "host": "α-Al₂O₃", "formula": "Al2O3", "space_group": "R-3c", "defect": "As on a site of Al", "symbol": "As_Al", "level": "(-3/-4)", "method": "Every value is calculated by DFT, and not measured, in our plane-wave PAW DFT code. Each is under its method's name: the screened hybrid HSE06; DD-r²SCAN, which is r²SCAN with a share of 1/ε∞ = 0.322 of unscreened exact exchange; the middle-range hybrid HISS; or plain r²SCAN, whose gap is too narrow. The cell has 190 sites, on r²SCAN's lattice, with one mean-value k-point and smooth cutoffs centred on 510 eV (HSE06 and HISS) and 540 eV (DD-r²SCAN and r²SCAN). Each charge's start came from a search of many sites, shapes and spins in r²SCAN and HSE06. HSE06 relaxed those starts. To find two states that a downhill path joins, one charge's structure is then given the other charge and relaxed. Each method relaxed both states at those spins, and followed each along the line through the minima, with closed shells kept unpolarised. Lower electronic states were searched for at both minima's structures, and not at the other points. The points take a looser SCF tolerance than the default, which moved a test's energy by under 0.2 meV. Where the carrier leaves its orbital on the defect, the difference of the two curves is extended as a straight line. Levels have Kumagai and Oba's correction (Phys. Rev. B 89, 195205), and count from that method's own band edges. The ions beyond the cell are added, as a second vibration that a point charge displaces, to the relaxation energies, Huang–Rhys factors, light, barriers and cross-sections. Cross-sections follow Alkauskas, Yan and Van de Walle (Phys. Rev. B 90, 075202), on each method's anharmonic curves. All take HSE06's electron–phonon coupling with the bands within 26 meV of the edge, uncorrected for the cell's charge, and a point charge's Sommerfeld factor at HSE06's harmonic mean mass. That analysis is by our own code. There is no spin–orbit coupling, dispersion term, vibrational entropy or narrowing of the gap by vibrations.", "lab_check": {"result": "This kind missed most of the marks that were set before it was compared with measurements. Only its levels passed. The figures are HSE06's, mostly for Si, Ge and GaN, and no gate oxide or silicon nitride was checked.", "levels": "Passed in HSE06 and DD-r²SCAN, and missed in the other two. 55 of 57 were found, and missed by 0.13 eV on average (10% of the gap), and by up to 0.67. DD-r²SCAN's missed by 0.13, HISS's by 0.18 and r²SCAN's by 0.28. Differences within a host missed by 0.14 eV, which is 90% of their mean size, though those over 0.2 eV had the right sign in 93% of pairs. The only three in oxides (Ga₂O₃ and ZnO) were all about 0.4 eV too shallow (34 to 71% of their depth). HSE06's gaps of GaN and AlN are 8% too narrow, and the other hybrids' 5 to 16% too wide. Oxides' gaps may be further off.", "relaxation_energies": "Missed. 20 were too large by 0.17 eV on average (53% of the measured mean), as an offset and not a factor, and the other hybrids' were larger still. In GaN about 0.07 eV of that comes from how the measured ones are defined. Changes within a host were good to 28%, and those over 0.1 eV had the right sign in 96% of pairs. Ten phonon energies were 37% too low, largely as they leave out the ions beyond the cell.", "light": "Missed. All 16 energies were too low, by 0.45 eV on average (17%; DD-r²SCAN's missed by 12% and HISS's by 11%) and by up to 1.3 in ZnO, though changes over 0.2 eV within a host all had the right sign. Ten widths in GaN were within 11% on average, but their order was unreliable.", "cross_sections": "Missed badly. 30 of 44 got a value. The 16 that release under three times their relaxation energy were off by a median factor of 10, and by up to 10⁵. The other 14 were off by a median factor of about 6,000, and by up to 10¹⁰ or more, nearly all too low, as were all 7 at attractive centres.", "barriers": "Missed. The cross-sections' own had a value for only 11, which missed by 0.02 eV on average, or as much as their size. Of the 16 classical barriers on the curves, 8 were under 0.1 eV, and the rest were 0.12 to 2.3 eV. So a high barrier or a small cross-section here doesn't show that the real capture is slow."}, "known_error": "A random sample, of 69 levels of 25 defects, was repeated in HSE06 in a cell about twice as large, at one k-point. In gaps over 2 eV the levels moved by 0.3% of the gap on average, the relaxation energies by 1.5% of their mean and the barriers by 5% of theirs. In narrower gaps those were 1.3%, 7% and 27%, the last mostly in a few cases. Cross-sections typically moved under twofold, but at worst by over 10⁵ (in Ge). By the later, fuller set of those repeats, about one in nine distances between the minima, and one in seven Huang–Rhys factors, moved by 10% or more. Searching 26 crossings in all coordinates changed their barriers by about 20% of their mean, and lowered 5 by over 0.1 eV. In a small cell, VASP's HSE06 repeated 172 sums of the two relaxation energies to 0.3% of their mean in the wider gaps, and to 0.5% in the narrower. In one more it ended in another electronic state, and was 55% higher. A barrier that rests on an extended curve is rough. Searching 47 defects again, with three times the random moves, found a state that was over 0.1 eV lower at 5 of their 154 stable charges (3%), all in oxides.", "definitions": "Q is the mass-weighted distance along the straight line from the higher charge's minimum (x = 0) to the lower's (x = 1). A charge's relaxation energy is its energy at the other's structure above its own minimum. Its phonon energy is from the cell's curvature along Q about that minimum, and its Huang–Rhys factor counts the phonons in its relaxation. A barrier on the curves is the least classical energy at which the two states meet, with the carrier at its band's edge. Tunnelling or a crossing off the line can make a real activation energy far lower, and a repulsive centre's field adds to it. Marcus's is (released − λ)²/4λ, for the mean relaxation energy λ, where the two are within twofold. A capture is inverted if it releases more than the final charge's relaxation energy. Light's energies are vertical ones, between the level and that band's edge. They're given where they lie in the gap and both charges keep the carrier on the defect, and don't show that it glows. A width is at half height, for a Gaussian. It takes one vibration along the line for all those in the cell, and so is narrower than they would give wherever soft and stiff ones both take part. A cross-section is for direct capture by many phonons alone, into one final structure, and is the coefficient over √(3kT/m), with the density-of-states mass. It leaves out capture through excited or hydrogen-like states, other vibrations, Auger capture and light, so a real one can be far larger. The carrier is taken to be in its band, though many oxides trap holes by themselves. A host's atom between the sites, with an empty site beside it, has sometimes just swung aside by about 1 Å, with its bonds whole. A small v is a vacancy.", "notes_with_values_in_HSE06_unless_they_name_another_method": ["Some of these results are doubtful; see the notes after them."], "band_gap_eV": {"HSE06": 8.11, "DD-r²SCAN": 10.15, "HISS": 9.45, "r²SCAN": 7.15}, "level_above_valence_band_eV": {"HSE06": 7.39, "DD-r²SCAN": 8.49, "HISS": 8.06, "r²SCAN": 6.68}, "distance_between_the_minima_u½Å": {"HSE06": 3.04, "DD-r²SCAN": 3.1, "HISS": 3.11, "r²SCAN": 3.03}, "longest_move_of_an_atom_Å": {"HSE06": 0.23, "DD-r²SCAN": 0.24, "HISS": 0.24, "r²SCAN": 0.22}, "part_of_each_relaxation_energy_from_ions_beyond_the_cell_eV": 0.39, "states": [{"charge": -3, "net_spin_μB": 1, "structure_in_HSE06": "One As lies 0.83 Å from a 6-fold site of Al, with 3 O at 1.99 to 2.35 Å and 1 Al at 2.47 Å.", "relaxation_energy_eV": {"HSE06": 1.77, "DD-r²SCAN": 1.86, "HISS": 1.88, "r²SCAN": 1.74}, "phonon_energy_meV": {"HSE06": 35, "DD-r²SCAN": 36, "HISS": 36, "r²SCAN": 35}, "Huang_Rhys_factor": {"HSE06": 43.0, "DD-r²SCAN": 45.0, "HISS": 45.0, "r²SCAN": 42.0}}, {"charge": -4, "net_spin_μB": 0, "structure_in_HSE06": "One As lies 0.89 Å from a 6-fold site of Al, with 2 O at 1.97 to 2.06 Å and 2 Al at 2.35 to 2.36 Å. Of the host's other atoms, these have drawn apart: O–Al from 1.97 to 2.71 Å, Al–O from 1.97 to 2.58 Å and Al–O from 1.97 to 2.68 Å.", "relaxation_energy_eV": {"HSE06": 1.83, "DD-r²SCAN": 1.97, "HISS": 1.99, "r²SCAN": 1.76}, "phonon_energy_meV": {"HSE06": 39, "DD-r²SCAN": 40, "HISS": 41, "r²SCAN": 39}, "Huang_Rhys_factor": {"HSE06": 40.0, "DD-r²SCAN": 43.0, "HISS": 43.0, "r²SCAN": 39.0}}], "electron_capture": {"reaction": "As_Al(-3) + e⁻ → As_Al(-4)", "centre": "repulsive", "energy_released_eV": {"HSE06": 0.73, "DD-r²SCAN": 1.65, "HISS": 1.39, "r²SCAN": 0.47}, "barrier_on_the_curves_eV": {"DD-r²SCAN": 0.01, "HISS": 0.05}, "Marcus's_barrier_eV": {"HSE06": 0.16, "DD-r²SCAN": 0.01, "HISS": 0.04, "r²SCAN": 0.23}, "absorbed_light_that_frees_the_carrier_eV": {"HSE06": 2.49, "DD-r²SCAN": 3.52, "HISS": 3.27, "r²SCAN": 2.2}, "doubts_on_the_cross_section": "With the coupling at As_Al(-3) instead, HSE06 gives 2.8e-22 cm². A point charge overstates the repulsion of so heavy or weakly screened a carrier.", "direct_multiphonon_cross_section_at_300_K_cm²": {"HSE06": 2.5e-24, "DD-r²SCAN": 8e-22, "HISS": 2.5e-22, "r²SCAN": "under 1e-24"}, "its_range_among_the_hybrids_in_decades": 2.5, "in_HSE06": {"coupling_eV_per_u½Å": 0.0045, "coupling_taken_at": "As_Al(-4)", "Sommerfeld_factor_at_300_K": 7.3e-06, "coefficient_at_300_K_cm³_per_s": 4.7e-17, "cross_section_cm²": {"150 K": "under 1e-24", "450 K": 4.9e-23}, "its_activation_energy_near_300_K_eV": 0.21}}, "hole_capture": {"reaction": "As_Al(-4) + h⁺ → As_Al(-3)", "centre": "attractive", "energy_released_eV": {"HSE06": 7.39, "DD-r²SCAN": 8.49, "HISS": 8.06, "r²SCAN": 6.68}, "barrier_rests_on_an_extended_curve_in": "HSE06, DD-r²SCAN, HISS and r²SCAN", "barrier_on_the_curves_eV": {"HSE06": "over 2.5", "DD-r²SCAN": "over 2.5", "HISS": "over 2.5", "r²SCAN": "over 2.5"}, "Marcus's_barrier_eV": {"HSE06": "over 2.5", "DD-r²SCAN": "over 2.5", "HISS": "over 2.5", "r²SCAN": "over 2.5"}, "emitted_light_eV": {"HSE06": 5.62, "DD-r²SCAN": 6.63, "HISS": 6.17, "r²SCAN": 4.95}, "its_width_at_0_K_eV": {"HSE06": 0.7, "DD-r²SCAN": 0.71, "HISS": 0.71, "r²SCAN": 0.69}, "doubts_on_the_cross_section": "In HSE06 the capture releases over three times its relaxation energy, where one vibration gives far too little, and other routes usually take over. An attractive centre often captures much faster through its hydrogen-like states.", "direct_multiphonon_cross_section_at_300_K_cm²": {"HSE06": "under 1e-24", "DD-r²SCAN": "under 1e-24", "HISS": "under 1e-24", "r²SCAN": "under 1e-24"}, "in_HSE06": {"coupling_eV_per_u½Å": 0.0039, "coupling_taken_at": "As_Al(-3)", "Sommerfeld_factor_at_300_K": 61.0}}, "agreement_between_methods": {"the_level_lies": {"in the gap's upper half": "HSE06, DD-r²SCAN, HISS and r²SCAN"}, "the_lower_barrier_on_the_curves_is": {"the electron's": "HSE06, DD-r²SCAN, HISS and r²SCAN"}, "the_electron's_capture_is": {"not inverted": "HSE06, DD-r²SCAN, HISS and r²SCAN"}, "the_hole's_capture_is": {"inverted": "HSE06, DD-r²SCAN, HISS and r²SCAN"}, "range_of_λ_among_the_hybrids_as_percent_of_its_mean": 7}, "atoms_in_HSE06": {"orbital_that_takes_the_carrier": "By Löwdin's projections at x = 0.5 and one k-point, which can make like atoms differ, it has 57% on As1 (mostly p), 8% on Al1 (mostly p), 8% on O3 (mostly p) and 6% on O1 (mostly p), and 1% on the half of the atoms that is furthest from the defect.", "bonds_and_near_distances_that_change_most_Å_from_-3_to_-4": ["Al1–O4 2.023 → 2.251", "Al2–O7 2.192 → 2.323", "Al1–O6 2.024 → 2.123", "O8–Al1 1.969 → 2.064", "Al1–O1 1.853 → 1.940", "O1–Al2 1.836 → 1.758"], "columns": "atom | place at x = 0, in Å from the defect's middle | move to x = 1, in Å | moments at x = 0 and 1, in μB | Bader charges likewise", "nearest_atoms": ["As1 | 0.00 0.00 0.00 | 0.20 0.10 -0.04 | 0.48 0.00 | -0.01 -0.69", "O1 | 1.94 -0.45 0.08 | 0.10 -0.14 -0.07 | 0.07 0.00 | -1.66 -1.67", "O2 | -1.17 1.64 0.09 | 0.01 0.01 0.03 | 0.05 0.00 | -1.65 -1.67", "O3 | -1.30 -1.95 0.09 | -0.02 -0.02 -0.01 | 0.09 0.00 | -1.69 -1.72", "Al1 | 2.23 1.18 0.90 | -0.09 0.00 -0.12 | 0.06 0.00 | 2.58 2.52", "O4 | 0.81 1.35 2.34 | -0.13 0.07 0.14 | 0.03 0.00 | -1.76 -1.76", "O5 | 1.29 2.59 0.06 | 0.00 0.17 0.04 | 0.05 0.00 | -1.74 -1.76", "Al2 | 2.15 -1.60 -1.34 | -0.02 -0.05 -0.06 | 0.01 0.00 | 2.59 2.58", "O6 | 2.96 -0.11 2.27 | -0.04 -0.01 -0.01 | 0.00 0.00 | -1.73 -1.73", "O7 | 3.83 -1.71 0.06 | 0.08 -0.04 0.02 | 0.01 0.00 | -1.72 -1.71", "O8 | 2.99 2.43 2.22 | -0.04 -0.01 0.00 | 0.00 0.00 | -1.73 -1.73"]}, "curves_in_HSE06": {"columns": "x | Q in u½Å | the cell's energy in eV above its own minimum, of As_Al(-3) | of As_Al(-4). Brackets mark a point that the curve leaves out, as one charge's electrons are changing their state there or before it, and a dash one that wasn't obtained.", "points": ["-1.37 | -4.18 | 2.478 | –", "-1.00 | -3.03 | 1.391 | (3.751)", "-0.66 | -2.01 | 0.606 | (3.032)", "-0.32 | -0.98 | 0.142 | (2.256)", "0.00 | 0.00 | 0.000 | 1.434", "0.25 | 0.76 | 0.085 | 0.850", "0.50 | 1.52 | 0.339 | 0.396", "0.75 | 2.28 | 0.766 | 0.103", "1.00 | 3.04 | 1.373 | 0.000", "1.29 | 3.94 | 2.327 | 0.158", "1.57 | 4.78 | 3.442 | 0.619", "1.84 | 5.61 | (4.764) | 1.421", "2.12 | 6.44 | – | 2.624"]}, "host_crystal": {"primitive_cell_Å": ["-4.7596 0.0000 0.0000", "2.3798 -4.1219 0.0000", "-2.3798 1.3740 4.3321"], "supercell_matrix": [[-2, -3, -1], [0, 2, -1], [3, 0, -1]], "nearest_image_Å": 12.7, "means_over_directions_in_r²SCAN": {"optical_permittivity": 3.1, "static_permittivity": 10.1, "mean_longitudinal_optical_phonon_meV": 108}, "masses_of_one_band_and_valley_in_HSE06": {"electron": {"density_of_states": 0.38, "harmonic_mean": 0.38}, "hole": {"density_of_states": 2.1, "harmonic_mean": 0.9}}}, "notes_on_the_results": {"notes_with_values_in_HSE06_unless_they_name_another_method": ["As_Al(-3) is never the lowest charge (a negative U), by at least 0.19 eV: -2 and -4 are equal at 7.50 eV from the valence band's edge.", "This As_Al(-4) lies 0.08 eV above the lowest that was found at that charge, and so is metastable. The level between the two charges' lowest states is at 7.31 eV from the valence band's edge.", "In HSE06, DD-r²SCAN, HISS and r²SCAN the charge correction of As_Al(-4) is large or fits poorly, so the level is less sure."]}, "run_times": ["HSE06 relaxation and search for lower electronic states in our DFT code, 4 runs (190 atoms): 18 to 34 s each on one H100.", "HSE06 in our DFT code: both charges' relaxations, the points of both curves, and the searches for lower electronic states (190 atoms): 137 s on one H100.", "HSE06 relaxation of the perfect supercell, and band edges in the primitive cell, in our DFT code (190 atoms): 22 s on one H200.", "HSE06 electron–phonon couplings with the band edges in our DFT code (190 atoms): 109 s on one H100.", "DD-r²SCAN in our DFT code: both charges' relaxations, the points of both curves, and the searches for lower electronic states (190 atoms): 197 s on one H100.", "DD-r²SCAN relaxation of the perfect supercell, and band edges in the primitive cell, in our DFT code (190 atoms): 14 s on one H200.", "HISS in our DFT code: both charges' relaxations, the points of both curves, and the searches for lower electronic states (190 atoms): 191 s on one H100.", "HISS relaxation of the perfect supercell, and band edges in the primitive cell, in our DFT code (190 atoms): 28 s on one H200.", "r²SCAN in our DFT code: both charges' relaxations, the points of both curves, and the searches for lower electronic states (190 atoms): 409 s on 32 vCPUs (AMD EPYC).", "r²SCAN relaxation of the perfect supercell, and band edges in the primitive cell, in our DFT code (190 atoms): 12 s on 32 vCPUs (AMD EPYC)."]}